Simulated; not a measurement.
{"formula": "CaMn2O4", "space_group": "P-1", "property": "magnetic ordering temperature, exchange couplings and magnons", "method": {"name": "r²SCAN linear response, with a classical Monte Carlo", "program": "The DFT code and UppASD 6.0.2"}, "notes": ["The spins are turned slightly, with all the electrons free to relax, and the energy is mapped on E = −Σ J e·e over pairs of unit vectors, so a positive J favours parallel spins.", "The magnons are from linear spin-wave theory without anisotropy.", "The response leaves out the U with which the crystal was relaxed.", "The Curie–Weiss temperature is much rougher than an ordering temperature, and can have the wrong sign where couplings compete.", "A coupling's neighbours are the number of such pairs that an atom of its first site has, on average.", "With the same couplings, quantum spins S would have mean-field and Curie–Weiss temperatures (S + 1)/S times as large as these classical ones.", "The remaining notes are on the crystal's structure and ground state.", "In our tests on oxides, the gap in r²SCAN with a U missed measured ones by 0.5 eV on average, and was about as often too wide as too narrow.", "r²SCAN+U can choose the wrong magnetic order, or give one to a crystal that really has none."], "caution": "Some of these results are doubtful; see the notes after them.", "structure": {"cell": {"a": 3.283, "b": 4.982, "c": 5.858, "alpha": 68.21, "beta": 80.29, "gamma": 82.44}, "sites": [["Ca", "1a", 0, 0, 0], ["Mn", "2i", 0.3056, 0.2812, 0.461], ["O", "2i", 0.1443, 0.4715, 0.6983], ["O", "2i", 0.4064, 0.0223, 0.285]], "relaxed_in": "r²SCAN+U (U = 1.7 eV on Mn)", "starting_structure": "a calculated one from the Alexandria database"}, "values": {"neel_temperature_K": 103, "mean_field_temperature_K": 284, "curie_weiss_temperature_K": -339, "model_keeps_the_order": true, "magnon_bandwidth_meV": 38, "fastest_magnon_speed_km_per_s": 14, "slowest_magnon_speed_km_per_s": 2.0, "mean_spins_with_what_they_induce_μB": {"Mn": 3.94}, "chief_couplings": [{"pair": "Mn–Mn", "distance_Å": 2.83, "neighbours": 1, "spins": "opposed", "J_meV": -25.6}, {"pair": "Mn–Mn", "distance_Å": 2.87, "neighbours": 1, "spins": "opposed", "J_meV": -33.5}, {"pair": "Mn–Mn", "distance_Å": 2.87, "neighbours": 1, "spins": "opposed", "J_meV": -21.5}, {"pair": "Mn–Mn", "distance_Å": 3.28, "neighbours": 2, "spins": "parallel", "J_meV": -3.5}, {"pair": "Mn–Mn", "distance_Å": 3.51, "neighbours": 1, "spins": "opposed", "J_meV": -0.02}, {"pair": "Mn–Mn", "distance_Å": 7.31, "neighbours": 1, "spins": "opposed", "J_meV": -0.12}, {"pair": "Mn–Mn", "distance_Å": 7.31, "neighbours": 1, "spins": "opposed", "J_meV": 0.01}]}, "measured": ["Measured on CaMn2O4 (orthorhombic, Pbcm): Néel temperature 225 K."], "ground_state": {"method": "r²SCAN+U", "program": "dft", "energy_above_hull_meV_per_atom": 65, "magnetic_order": "antiferromagnetic"}, "notes_on_the_results": {"notes": ["In this calculation it is an insulator.", "All of one atom's couplings add up to: Mn +73.4 meV. In such a sum each counts as positive where it favours this order. The model fades them out between 7 and 14 Å, and each sum is of the faded ones, though the chief couplings are given whole. In the model, parallel spins lie 80 meV per spin above this order, with the structure held.", "In the model this order is stable against every small turn, so no spiral, canting or other order lies lower.", "In one direction its order has next to no stiffness, since its layers or chains are hardly coupled or since couplings cancel, and a lone layer or chain of such spins never quite orders. So the Monte Carlo's figure is only an estimate: the temperature at which the order spreads across the finite sample that was simulated, or across one of its layers. Whether and where the real crystal orders would depend on its anisotropy and on quantum fluctuations, which are left out.", "The response is on a k-mesh of 216 points, with a smearing of 0.05 eV.", "For Cr, Mn, Fe and Ni, r²SCAN's couplings are usually too strong (judging by Alaei et al., arXiv:2504.15764). Classical spins order too low, which partly hides that in the temperature.", "The remaining notes are on the crystal's structure and ground state.", "The crystal lies 65 meV per atom above another structure of this formula, a measured one (COD 9012372) in space group Pbcm."]}, "run_times": {"this_property": ["r²SCAN single point (7 atoms, 200 k-points, spin-polarised, light settings): 47 s on 4 vCPUs (Intel Xeon).", "r²SCAN single point with exchange couplings (7 atoms, 216 k-points, spin-polarised): 12 min on 4 vCPUs (Intel Xeon).", "UppASD, classical Heisenberg Monte Carlo temperature scan with the model's ground state and spin waves (2 spins and 263 couplings per cell, supercells of some thousands of spins): 3.9 min on 2 vCPUs (Intel Xeon).", "Together these used 59 vCPU-minutes."]}}